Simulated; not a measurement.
{"material": "amorphous SiO₂/largely crystalline HfO₂ with an oxide layer of 75% Y and 25% Li", "family": "dipole layers between amorphous silica and largely crystalline hafnia", "design": {"dopant": "Li", "codopant": "Y", "share": 75}, "added_cations_1e14_per_cm2": {"Li": 1.81, "Y": 5.44}, "method": "Learned potentials made this structure. NEP89 quenched the two films, and PET-MAD relaxed them, and then, with every mass set to 25 u, melted the middle of the stack at 5000 K, held it at 3200 K for 4.5 ps, cooled it to 1400 K in 9 ps and then to 100 K, and relaxed it. r²SCAN at 500 eV (PAW, Γ point, dipole correction) then relaxed it for up to 12 steps, towards 0.12 eV/Å. Atoms tagged 0 stayed where the potentials put them, and those tagged 2 moved as one body. The undoped stacks' and crystalline oxides' values were calculated beforehand in the DFT code, with the same PAW files. A threshold shift is the vacuum step of a blank, which is the same stack with a layer of HfO₂, less this stack's.", "check_against_measurements": "This method missed its check: for six elements, differences between mean shifts were 0.32 V off, where 0.25 was allowed and predicting no change gives 0.44. That supports a large change's direction, and not its size. The other quantities are unchecked. No measured shift was compared for Li. Measured with Y alone, in other stacks: −0.14 V for 0.1 nm of its oxide, and −0.22 V for 0.7 nm (Zheng et al., IEEE Transactions on Electron Devices, 2022).", "limits": "There is no silicon channel, gate metal or fixed charge, and the layer was put at the interface by hand. The potentials have no explicit long-range electrostatics. PET-MAD's energies favour large dipoles more than r²SCAN's do, so it probably exaggerates differences between layers. The slab's free faces can set its gap. The melt's height is fixed by an assumed volume for each oxide, which the added thickness mostly repeats.", "note": "This is one small glass. Its step scatters from glass to glass by 0.6 to 1.2 V, depending on the layer, so only the mean of many is a prediction. A state's shares are as the DFT code divides it among the atoms, and another division would give other shares.", "zero_of_the_shifts": "The blank only adds HfO₂ to HfO₂, which should shift nothing, yet its vacuum step lies 0.26 ± 0.05 V from that of the stack with no layer, for an unknown cause. So the zero of these shifts is unsure by about that much, and those from the blank were mostly more negative than the measured ones.", "threshold_shift_of_all_cells_V": {"mean": -0.529, "standard_error": 0.073, "cells": 128, "mean_from_the_stack_with_no_layer": -0.265}, "r2SCAN": {"vacuum_step_hafnia_less_silica_eV": -2.181, "slab_gap_eV": 3.574, "highest_filled_state_shares": {"Si": 0.03, "O": 0.95, "Hf": 0.0, "Li": 0.0, "Y": 0.01}, "lowest_empty_state_shares": {"Si": 0.0, "O": 0.39, "Hf": 0.6, "Li": 0.0, "Y": 0.0}, "threshold_shift_V": 0.099, "largest_force_left_eV_per_angstrom": 0.111, "dopants": {"Li": {"effective_coordination_number": 2.47, "oxygen_bond_angstrom": 1.849, "share_of_its_oxygens_on_Si": 1.0, "share_of_its_oxygens_on_Hf": 0.2}, "Y": {"effective_coordination_number": 5.54, "oxygen_bond_angstrom": 2.28, "share_of_its_oxygens_on_Si": 0.46, "share_of_its_oxygens_on_Hf": 0.54}}, "Si_O_Si_bridges": 41, "oxygens_on_one_Si": 14, "O_O_bonds": 0}, "structure_from_the_learned_potentials": {"cell_angstrom": [10.5, 10.5, 29.0], "elements": "Si Si Si O O Si O Si O O O O O Si O Si O Si O O O Si O O Si O O O O O Si Si Si O Si Si O Si O O O O Si O Si O O O O O Si Si O O O Si Si O O O Si O O Si O O O O O O O O Hf O O O Hf O O O O O O O O O O O Hf Hf O O O O Hf O Hf Hf Hf Hf Hf O O O O Hf O Hf O Hf Hf O O O O Hf O O Hf O Hf Hf Hf O O Hf Hf O Hf Hf O O O O Hf O O O O O O O O O O O Li Y O O Y O Y O Li O O Y Y O O Y", "tags": "100000100111101010100010000011111100110000011010001111111110111101101000122212212212222111111221112121211212122211211122211221112212212111221221111111111111111111", "positions_angstrom": [[4.788, 5.893, 11.836], [4.351, 6.326, 8.963], [2.448, 8.462, 8.114], [2.838, 4.144, 6.274], [7.627, 9.33, 5.416], [5.653, 1.527, 7.863], [5.024, 0.878, 9.197], [7.677, 0.293, 6.11], [6.146, 0.677, 6.544], [9.274, 2.34, 12.444], [4.921, 0.828, 14.53], [3.908, 6.348, 10.523], [5.094, 9.25, 10.647], [7.079, 5.138, 6.216], [9.117, 8.46, 13.086], [1.261, 4.443, 6.524], [2.489, 3.948, 10.553], [0.442, 7.311, 6.465], [6.557, 9.416, 12.909], [1.574, 8.473, 6.73], [0.241, 3.421, 5.722], [9.214, 2.897, 6.039], [8.327, 5.267, 12.622], [8.537, 1.519, 5.38], [8.112, 7.9, 6.046], [5.745, 7.101, 8.804], [7.882, 7.853, 7.667], [10.353, 6.924, 7.915], [0.115, 3.244, 10.385], [1.044, 9.366, 12.388], [0.308, 7.177, 9.527], [0.011, 8.056, 12.361], [7.602, 5.116, 11.2], [0.757, 5.767, 10.224], [7.291, 6.694, 8.656], [4.309, 4.074, 6.952], [5.527, 7.22, 12.379], [7.909, 9.21, 13.842], [3.362, 9.729, 8.462], [4.557, 2.524, 7.265], [8.149, 4.062, 5.655], [8.451, 0.153, 7.528], [8.473, 1.536, 8.397], [10.035, 7.822, 10.809], [4.094, 10.246, 9.828], [7.405, 5.312, 7.808], [1.476, 8.292, 9.387], [3.285, 7.091, 8.028], [7.002, 2.208, 8.466], [9.685, 7.836, 5.612], [5.248, 8.787, 12.209], [9.206, 2.642, 10.876], [7.891, 6.357, 10.121], [3.825, 5.317, 12.981], [8.084, 3.74, 10.501], [2.531, 10.054, 12.362], [6.481, 3.307, 16.55], [8.967, 1.325, 9.925], [7.193, 2.751, 15.226], [4.376, 4.826, 8.387], [3.446, 1.384, 14.577], [5.986, 4.923, 11.362], [0.031, 3.124, 18.075], [1.185, 4.233, 9.713], [0.984, 4.418, 8.143], [5.658, 2.165, 17.426], [2.929, 0.149, 10.896], [9.368, 2.627, 7.637], [10.476, 8.574, 15.692], [7.318, 6.586, 5.482], [1.026, 5.926, 5.886], [5.529, 4.662, 6.027], [1.259, 9.987, 19.633], [3.817, 6.555, 21.798], [6.304, 1.308, 23.557], [3.817, 10.054, 21.799], [6.616, 10.111, 19.363], [6.347, 6.555, 21.6], [1.1, 6.551, 21.621], [2.426, 5.053, 19.299], [6.304, 4.806, 23.554], [3.505, 1.301, 23.618], [5.193, 1.328, 19.886], [8.744, 8.303, 23.62], [1.059, 4.801, 23.577], [6.304, 8.311, 23.55], [9.074, 3.048, 21.806], [7.896, 10.474, 17.505], [6.555, 6.625, 19.335], [3.859, 8.426, 18.048], [5.203, 8.393, 19.914], [10.442, 4.856, 19.944], [2.48, 8.112, 19.465], [6.346, 10.062, 21.596], [2.356, 6.552, 23.201], [7.429, 8.667, 15.313], [1.08, 6.633, 19.556], [9.209, 4.966, 18.055], [10.192, 1.3, 22.1], [9.444, 1.242, 18.095], [7.597, 10.053, 23.185], [2.482, 1.406, 19.791], [1.101, 10.053, 21.62], [7.641, 8.392, 19.233], [0.047, 1.222, 16.277], [2.356, 3.05, 23.2], [5.156, 4.532, 19.548], [10.189, 4.8, 22.103], [8.336, 0.231, 14.187], [7.597, 6.552, 23.187], [2.356, 10.052, 23.201], [9.074, 10.051, 21.804], [0.016, 8.336, 20.082], [2.916, 3.001, 17.867], [6.349, 3.051, 21.598], [1.452, 3.186, 19.519], [7.764, 6.368, 17.698], [7.748, 3.432, 17.636], [7.597, 3.049, 23.186], [3.504, 8.302, 23.617], [4.935, 4.804, 22.081], [3.879, 4.89, 17.778], [6.69, 3.114, 19.528], [1.101, 3.046, 21.618], [3.82, 3.053, 21.802], [1.244, 9.952, 16.382], [3.881, 1.252, 18.282], [2.574, 10.173, 18.077], [4.934, 8.306, 22.079], [4.937, 1.304, 22.08], [5.168, 10.026, 17.816], [1.06, 8.303, 23.578], [8.743, 4.799, 23.618], [2.484, 5.2, 16.365], [10.19, 8.302, 22.103], [2.736, 0.918, 16.0], [10.47, 1.206, 19.894], [0.008, 6.632, 17.846], [1.061, 1.304, 23.577], [8.747, 1.299, 23.619], [7.729, 4.852, 19.741], [9.074, 6.552, 21.808], [3.503, 4.804, 23.615], [7.813, 1.392, 19.54], [10.478, 9.901, 18.031], [4.879, 6.687, 17.983], [4.256, 4.488, 14.649], [1.79, 4.882, 12.415], [3.766, 9.103, 12.846], [2.535, 8.2, 16.488], [8.96, 3.849, 14.073], [0.771, 6.846, 13.151], [8.728, 8.34, 17.156], [5.4, 4.483, 16.376], [9.74, 0.708, 13.13], [2.403, 0.747, 13.452], [9.747, 4.866, 16.062], [1.386, 3.129, 15.931], [0.904, 6.564, 15.603], [3.217, 2.971, 14.61], [0.67, 4.014, 14.045], [6.688, 0.463, 15.619]]}, "structure_after_r2SCAN": {"cell_angstrom": [10.5, 10.5, 29.0], "elements": "Si Si Si O O Si O Si O O O O O Si O Si O Si O O O Si O O Si O O O O O Si Si Si O Si Si O Si O O O O Si O Si O O O O O Si Si O O O Si Si O O O Si O O Si O O O O O O O O Hf O O O Hf O O O O O O O O O O O Hf Hf O O O O Hf O Hf Hf Hf Hf Hf O O O O Hf O Hf O Hf Hf O O O O Hf O O Hf O Hf Hf Hf O O Hf Hf O Hf Hf O O O O Hf O O O O O O O O O O O Li Y O O Y O Y O Li O O Y Y O O Y", "tags": "100000100111101010100010000011111100110000011010001111111110111101101000122212212212222111111221112121211212122211211122211221112212212111221221111111111111111111", "positions_angstrom": [[4.795, 6.11, 11.818], [4.351, 6.326, 8.963], [2.448, 8.462, 8.114], [2.838, 4.144, 6.274], [7.627, 9.33, 5.416], [5.653, 1.527, 7.863], [4.979, 0.951, 9.201], [7.677, 0.293, 6.11], [6.146, 0.677, 6.544], [9.265, 2.443, 12.418], [4.723, 1.275, 14.257], [3.873, 6.436, 10.507], [4.988, 9.352, 10.628], [7.079, 5.138, 6.216], [8.942, 8.692, 12.9], [1.261, 4.443, 6.524], [2.41, 3.976, 10.581], [0.442, 7.311, 6.465], [6.352, 9.719, 12.931], [1.574, 8.473, 6.73], [0.241, 3.421, 5.722], [9.214, 2.897, 6.039], [8.263, 5.424, 12.581], [8.537, 1.519, 5.38], [8.112, 7.9, 6.046], [5.745, 7.101, 8.804], [7.882, 7.853, 7.667], [10.353, 6.924, 7.915], [-0.004, 3.318, 10.29], [0.883, 9.575, 12.247], [0.285, 7.22, 9.5], [-0.139, 8.254, 12.222], [7.544, 5.179, 11.18], [0.721, 5.827, 10.23], [7.291, 6.694, 8.656], [4.309, 4.074, 6.952], [5.565, 7.437, 12.313], [7.795, 9.468, 13.724], [3.362, 9.729, 8.462], [4.557, 2.524, 7.265], [8.149, 4.062, 5.655], [8.451, 0.153, 7.528], [8.473, 1.536, 8.397], [9.937, 7.936, 10.687], [4.014, 10.349, 9.809], [7.405, 5.312, 7.808], [1.484, 8.301, 9.393], [3.285, 7.091, 8.028], [7.002, 2.208, 8.466], [9.685, 7.836, 5.612], [5.129, 8.968, 12.192], [9.137, 2.698, 10.851], [7.905, 6.374, 10.103], [3.806, 5.68, 12.982], [7.956, 3.756, 10.54], [2.39, 10.197, 12.304], [6.342, 3.747, 16.304], [8.931, 1.345, 9.94], [6.987, 3.046, 15.025], [4.376, 4.826, 8.387], [3.249, 1.817, 14.321], [5.927, 5.068, 11.361], [-0.078, 3.647, 17.815], [1.123, 4.282, 9.719], [0.984, 4.418, 8.143], [5.513, 2.744, 17.31], [2.853, 0.311, 10.869], [9.368, 2.627, 7.637], [10.363, 9.131, 15.388], [7.318, 6.586, 5.482], [1.026, 5.926, 5.886], [5.529, 4.662, 6.027], [1.079, 10.569, 19.318], [3.616, 7.144, 21.48], [6.103, 1.898, 23.239], [3.616, 10.643, 21.481], [6.434, 10.677, 19.053], [6.146, 7.144, 21.282], [0.899, 7.14, 21.303], [2.256, 5.687, 18.949], [6.102, 5.395, 23.236], [3.304, 1.89, 23.299], [4.983, 1.869, 19.615], [8.543, 8.892, 23.302], [0.858, 5.39, 23.259], [6.103, 8.9, 23.232], [8.873, 3.637, 21.487], [7.734, 11.007, 17.236], [6.383, 7.139, 19.03], [3.709, 9.008, 17.77], [4.982, 9.0, 19.594], [10.277, 5.441, 19.631], [2.29, 8.687, 19.163], [6.145, 10.651, 21.278], [2.155, 7.141, 22.882], [7.338, 8.947, 15.197], [0.898, 7.236, 19.25], [9.068, 5.504, 17.761], [9.99, 1.889, 21.782], [9.269, 1.8, 17.79], [7.396, 10.642, 22.867], [2.263, 1.985, 19.481], [0.9, 10.642, 21.301], [7.433, 8.94, 18.971], [-0.137, 1.795, 15.947], [2.155, 3.64, 22.882], [4.99, 5.171, 19.292], [9.988, 5.389, 21.785], [8.225, 0.493, 14.034], [7.396, 7.142, 22.869], [2.155, 10.641, 22.883], [8.872, 10.64, 21.485], [-0.196, 8.925, 19.749], [2.807, 3.611, 17.634], [6.148, 3.64, 21.279], [1.321, 3.811, 19.23], [7.634, 6.904, 17.44], [7.642, 3.946, 17.329], [7.396, 3.638, 22.868], [3.303, 8.891, 23.298], [4.734, 5.394, 21.763], [3.751, 5.484, 17.472], [6.496, 3.653, 19.224], [0.9, 3.635, 21.3], [3.618, 3.642, 21.483], [1.12, 10.502, 16.047], [3.685, 1.823, 17.995], [2.427, 10.725, 17.797], [4.733, 8.895, 21.761], [4.736, 1.893, 21.762], [5.017, 10.598, 17.466], [0.859, 8.892, 23.259], [8.542, 5.388, 23.3], [2.405, 5.708, 16.009], [9.989, 8.891, 21.784], [2.626, 1.594, 15.843], [10.239, 1.724, 19.596], [-0.158, 7.203, 17.536], [0.86, 1.893, 23.259], [8.546, 1.888, 23.301], [7.556, 5.378, 19.443], [8.873, 7.141, 21.49], [3.302, 5.393, 23.297], [7.621, 1.961, 19.257], [10.35, 10.482, 17.686], [4.738, 7.266, 17.65], [4.122, 4.819, 14.527], [1.85, 5.025, 12.39], [3.615, 9.229, 12.804], [2.39, 8.773, 16.203], [8.885, 3.997, 13.965], [0.648, 7.104, 13.057], [8.652, 8.87, 16.976], [5.276, 4.939, 16.105], [9.752, 0.826, 13.08], [2.182, 0.84, 13.474], [9.695, 5.308, 15.84], [1.244, 3.638, 15.727], [0.776, 7.086, 15.334], [2.965, 3.375, 14.094], [0.504, 4.285, 13.851], [6.485, 0.797, 15.324]]}, "run_times": ["melt and quench of 2 cells with the learned potential PET-MAD, 64 runs (162 atoms): 1,920 to 5,790 s each on 4 vCPUs (AMD EPYC, Intel Xeon).", "r²SCAN relaxation, 128 runs (162 atoms): 92 to 1,271 s each on 16 vCPUs (AMD EPYC, Intel Xeon).", "HSE06 single point, 4 runs (162 atoms): 438 to 804 s each on 16 vCPUs (AMD EPYC, Intel Xeon)."]}